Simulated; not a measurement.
{"material": "amorphous Zn₆₄Al₃₆ oxide", "family": "amorphous oxide semiconductors", "design": {"base": "Zn", "second": "Al", "second_percent": 36, "third": null, "third_percent": 0, "fourth": null, "fourth_percent": 0}, "nominal_atomic_percent": {"Al": 16.51, "O": 54.13, "Zn": 29.36}, "method": "One cell of this glass, which learned potentials quenched from the melt and DFT then relaxed. One cell's values scatter about the glass's. Springs kept the hot anions from pairing. So fast a quench leaves more disorder than a real glass has, and the composition may really crystallise or unmix. VASP then calculated the cells in r²SCAN+rVV10 at one k-point, without spin. A cell counts as relaxed if no force is over 0.15 eV/Å. A learned potential proposes how the ions follow a strain or a field, and directions in which it slides are pinned. That can leave one cell's modulus a fifth too high. The moduli are Voigt's averages, an upper bound. Neighbours are counted within 1.32 times the cation's usual distance to its three nearest anions, and their means are over the cations. The mean bond length averages each kind of bond's median. The formation energy is from the elements' crystals and molecules, whose runs had their own cutoff and k-meshes, with no correction. The electrons' responses are plain r²SCAN's. The spectrum is of independent electrons on a finer mesh, with the empty bands raised by HSE06's shift. Tauc's line is fitted where α is 30,000 to 200,000 per cm, and no gap is given where it ends well below the cells' lowest transitions. The index is at 633 nm, from ε∞ in a finite field, with that spectrum's dispersion.", "check_against_measurements": {"summary": "Against measurements on dense films and bulk glasses of oxides and oxynitrides, this method's mean error, and its root-mean-square error in a change, were: density 1% low and 5% (45 cases); Young's modulus 18% low and 21% (29 cases); index 1% high and 3% (34 cases); dielectric constant κ 3% low and 37% (76 cases); Tauc gap 13% low and 23% (31 cases, and 1 with no value). Over amorphous materials of all sorts, they were 1% high and 2% for 50 bond lengths, and 1% high and 13% for 53 coordination numbers. No formation energy or thermal conductivity was compared.", "properties": {"density": {"bar": "met", "least_change_taken_as_resolved": "12%"}, "Young's modulus": {"bar": "missed, with an error in a change of 21% (23% among films), against a bar of 11% and 64% for predicting no change", "least_change_taken_as_resolved": "26%"}, "refractive index": {"bar": "missed, with an error in a change of 4.1% among films, against a bar of 3.5% and 19% for predicting no change", "least_change_taken_as_resolved": "7%"}, "dielectric constant κ": {"bar": "missed, with an error in a change of 37% (45% among films), against a bar of 15% and 90% for predicting no change", "least_change_taken_as_resolved": "57%"}, "mean bond length": {"bar": "missed, with an error in a change of 2.7% among films, against a bar of 2% and 22% for predicting no change", "least_change_taken_as_resolved": "4%"}, "mean coordination number": {"bar": "missed, with an error in a change of 13% (15% among films), against a bar of 10% and 69% for predicting no change", "least_change_taken_as_resolved": "17%"}}}, "atoms_in_the_cell": {"Al": 16, "O": 52, "Zn": 28}, "density_g_per_cm3": 4.455, "youngs_modulus_gpa": 97.277, "mean_coordination": 4.045, "mean_bond_length_angstrom": 1.903, "formation_energy_ev_per_atom": -2.228, "bulk_modulus_gpa": 98.614, "shear_modulus_gpa": 36.417, "failures": [], "structure_from_the_learned_potential": {"cubic_cell_side_angstrom": 10.499, "positions_angstrom": {"Al": [[4.343, 5.845, 6.386], [8.413, 3.163, 3.557], [7.035, 4.122, 6.325], [7.997, 2.061, 9.629], [5.631, 2.06, 3.053], [7.151, 9.003, 4.112], [8.056, 0.544, 1.86], [1.603, 4.992, 4.761], [3.013, 5.346, 9.852], [8.942, 6.627, 10.449], [5.066, 2.526, 0.502], [0.459, 7.629, 8.199], [3.566, 7.699, 8.581], [4.42, 7.776, 3.302], [4.957, 1.758, 6.339], [1.329, 2.611, 2.886]], "O": [[4.301, 6.599, 9.702], [7.832, 8.782, 7.893], [8.141, 5.227, 7.133], [1.871, 1.07, 3.518], [0.348, 9.319, 8.509], [2.725, 8.113, 3.629], [9.794, 0.449, 1.93], [8.172, 3.254, 5.286], [6.0, 9.125, 10.059], [0.008, 8.967, 3.815], [4.416, 7.506, 7.046], [5.026, 1.139, 1.672], [1.722, 4.178, 9.184], [1.309, 1.084, 9.26], [0.31, 7.249, 6.463], [9.061, 8.295, 0.422], [1.403, 2.677, 1.143], [0.28, 5.906, 4.096], [9.46, 2.809, 10.165], [5.091, 1.815, 4.634], [7.736, 0.642, 0.145], [5.865, 5.271, 5.668], [7.895, 7.407, 4.33], [9.663, 6.558, 8.799], [5.424, 0.172, 7.045], [2.516, 5.673, 1.076], [10.17, 3.006, 3.503], [0.819, 4.142, 6.21], [7.946, 10.181, 5.144], [2.317, 3.904, 3.586], [3.306, 9.398, 8.982], [1.975, 6.953, 8.787], [7.246, 6.149, 0.152], [4.047, 3.91, 10.38], [7.195, 9.65, 2.475], [0.224, 1.038, 6.104], [8.387, 1.279, 8.073], [2.858, 5.985, 5.443], [6.621, 3.096, 10.168], [1.461, 9.049, 1.249], [9.981, 5.587, 0.86], [6.042, 2.915, 7.132], [4.385, 1.629, 9.549], [4.949, 6.128, 3.158], [4.464, 8.256, 1.611], [3.178, 1.915, 6.786], [3.899, 4.772, 7.711], [7.912, 4.705, 2.862], [7.442, 1.918, 2.823], [5.341, 3.555, 2.094], [2.619, 9.657, 6.084], [5.43, 8.711, 4.406]], "Zn": [[3.733, 4.79, 2.371], [10.078, 5.341, 7.161], [0.326, 4.141, 0.005], [5.698, 7.3, 0.27], [5.119, 3.569, 8.689], [1.57, 9.682, 9.997], [2.014, 7.839, 5.46], [2.347, 3.641, 7.394], [10.185, 0.584, 8.019], [5.517, 9.845, 1.322], [9.752, 7.402, 4.777], [7.871, 7.015, 7.572], [2.48, 0.221, 7.785], [6.882, 4.547, 1.132], [2.53, 7.488, 1.413], [1.818, 9.735, 3.086], [10.03, 2.758, 5.645], [9.813, 10.356, 4.893], [0.043, 1.411, 0.463], [7.424, 10.452, 6.98], [2.562, 2.454, 9.996], [9.812, 5.333, 2.658], [4.562, 9.198, 6.059], [7.918, 9.346, 9.757], [6.674, 5.93, 3.965], [2.172, 0.971, 5.354], [5.041, 10.402, 9.034], [10.026, 8.977, 1.876]]}}, "structure_relaxed_by_dft": {"cubic_cell_side_angstrom": 10.487, "positions_angstrom": {"Al": [[4.349, 5.832, 6.362], [8.406, 3.153, 3.55], [7.038, 4.103, 6.323], [7.977, 2.068, 9.6], [5.616, 2.064, 3.062], [7.15, 8.999, 4.097], [8.035, 0.546, 1.851], [1.605, 4.983, 4.761], [2.988, 5.34, 9.868], [8.926, 6.623, 10.439], [5.054, 2.529, 0.508], [0.458, 7.619, 8.2], [3.57, 7.671, 8.575], [4.422, 7.77, 3.295], [4.951, 1.767, 6.358], [1.325, 2.611, 2.873]], "O": [[4.297, 6.564, 9.695], [7.823, 8.773, 7.873], [8.141, 5.211, 7.129], [1.878, 1.072, 3.497], [0.359, 9.312, 8.492], [2.724, 8.089, 3.612], [9.772, 0.454, 1.936], [8.166, 3.235, 5.278], [5.985, 9.115, 10.047], [0.023, 8.955, 3.813], [4.424, 7.487, 7.039], [5.003, 1.146, 1.684], [1.718, 4.176, 9.167], [1.3, 1.072, 9.255], [0.316, 7.235, 6.467], [9.057, 8.292, 0.416], [1.395, 2.675, 1.132], [0.287, 5.904, 4.104], [9.439, 2.816, 10.141], [5.082, 1.833, 4.65], [7.724, 0.652, 0.134], [5.87, 5.246, 5.655], [7.893, 7.407, 4.315], [9.649, 6.555, 8.795], [5.418, 0.174, 7.037], [2.485, 5.661, 1.095], [10.161, 3.004, 3.486], [0.821, 4.135, 6.207], [7.948, 10.181, 5.123], [2.317, 3.889, 3.59], [3.304, 9.372, 8.963], [1.972, 6.937, 8.791], [7.232, 6.148, 0.146], [4.028, 3.909, 10.39], [7.183, 9.636, 2.457], [0.242, 1.035, 6.1], [8.378, 1.288, 8.047], [2.862, 5.978, 5.43], [6.607, 3.102, 10.154], [1.455, 9.046, 1.254], [9.955, 5.578, 0.862], [6.049, 2.908, 7.149], [4.381, 1.628, 9.551], [4.951, 6.124, 3.149], [4.451, 8.241, 1.603], [3.173, 1.9, 6.789], [3.908, 4.757, 7.684], [7.91, 4.697, 2.862], [7.421, 1.915, 2.815], [5.339, 3.557, 2.098], [2.618, 9.652, 6.05], [5.427, 8.713, 4.393]], "Zn": [[3.731, 4.781, 2.379], [10.08, 5.328, 7.17], [0.32, 4.143, 10.484], [5.684, 7.289, 0.277], [5.132, 3.621, 8.703], [1.581, 9.663, 9.994], [2.0, 7.832, 5.444], [2.348, 3.633, 7.388], [10.167, 0.58, 8.013], [5.478, 9.844, 1.312], [9.739, 7.4, 4.792], [7.86, 6.999, 7.567], [2.45, 0.19, 7.76], [6.884, 4.544, 1.134], [2.507, 7.475, 1.44], [1.836, 9.727, 3.081], [10.024, 2.75, 5.646], [9.817, 10.367, 4.861], [0.026, 1.41, 0.459], [7.416, 10.449, 6.958], [2.557, 2.438, 9.982], [9.813, 5.329, 2.663], [4.563, 9.187, 6.053], [7.902, 9.337, 9.743], [6.68, 5.919, 3.954], [2.199, 0.994, 5.328], [5.029, 10.395, 9.022], [10.007, 8.965, 1.884]]}}, "run_times": ["melt and quench on the learned potential PET-MAD-S 1.6 (with VASP's single points, to correct its pressure), 6 runs (96 to 98 atoms): 1,553 to 3,204 s each on 16 vCPUs (AMD EPYC, Intel Xeon).", "r²SCAN+rVV10 relaxation in VASP, 6 runs (96 to 98 atoms): 612 to 2,381 s each on 16 vCPUs (AMD EPYC, Intel Xeon).", "r²SCAN response to a field in VASP, 4 runs (96 to 98 atoms): 1,398 to 2,288 s each on 16 vCPUs (AMD EPYC).", "r²SCAN+rVV10 force constants in VASP, 4 runs (96 to 98 atoms): 1,053 to 1,606 s each on 16 vCPUs (AMD EPYC).", "r²SCAN+rVV10 elastic constants in VASP, 6 runs (96 to 98 atoms): 1,894 to 4,819 s each on 16 vCPUs (AMD EPYC, Intel Xeon).", "HSE06 levels in VASP, 4 runs (96 to 98 atoms): 170 to 257 s each on 16 vCPUs (AMD EPYC, Intel Xeon).", "r²SCAN optical spectrum in VASP, 4 runs (96 to 98 atoms): 1,262 to 2,691 s each on 16 vCPUs (AMD EPYC)."]}